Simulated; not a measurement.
{"fragment": "RuCl4", "formula": "RuCl4", "face": "CsCl-type RuSi(110)", "about": "Part of a network of reactions for the thermal atomic layer deposition of RuSi on itself. The slab was cut from the crystal at rev-vdW-DF2's lattice (a = 2.931 Å), and is 6.3 Å thick, with its lowest 50% of atoms held and Ru and Si outermost. In rev-vdW-DF2 it had the lowest surface energy of 8 endings of 5 low-index faces that aren't polar, each in its smallest cell, at chemical potentials midway between those of the film's equilibria with its two neighbouring solids. In rev-vdW-DF2's tests of this slab with Cl, CO and an adatom, a finer k-mesh than the energies' moved an energy of adsorption by up to 0.03 eV (1.5%), a wider cell (where the site was the same) by 0.02 eV (1.1%), and more held layers by 0.04 eV (2.2%), where the percentages are of those energies' mean size. The film is taken to be this form of the crystal, though it may grow in another, or be amorphous.", "method": "Plane-wave PAW DFT. rev-vdW-DF2 made the structures and vibrations, from starts that learned potentials proposed, and r²SCAN+rVV10, optB88-vdW and RPBE are single points on those structures. optB88-vdW is close kin to rev-vdW-DF2, so their agreement shows little, and RPBE has no dispersion, so it binds large fragments too weakly. A star marks what is adsorbed. Each fragment is alone in its cell on a clean face, where a film that grows is crowded and rough. Energies are electronic, with no zero-point energy unless they say so. The slab is Ru32Si32, with its lowest 32 atoms held, in a cell of 0.97 nm² by 22.5 Å, with a dipole correction. Its k-mesh is 2×2 shifted for structures and 3×3 for energies, which are extrapolated from a Gaussian smearing of 0.2 eV. Each energy had a search for lower electronic states. rev-vdW-DF2's also tested for a magnet, and the other methods have spin only where it found one. Free molecules and solids were relaxed in rev-vdW-DF2 too, in cells and meshes of their own, and each method has one cutoff for them and the slab. Atoms count as bonded within 1.22 times the sum of their covalent radii plus 0.1 Å, and hollows of different stacking aren't told apart. Wavenumbers are with the slab held still, so by the reduced mass the stretch of a bond to one of its atoms is too low, by up to about half where that atom is much the lighter.", "search": "The learned potential PET-MAD relaxed 112 starts, which were made by bringing the free molecule down onto the face, and as that could put its centre on the slab, 72 more that were docked. It then tried 96 changes to the lowest. Another learned potential relaxed 144 more starts. DFT relaxed 3 of the proposed structures.", "known_errors": ["Against 9 binding energies of H, O and small molecules on Ru, Rh and Ir, derived from measurements, the mean absolute error was 0.33 eV (29% of the mean size) in rev-vdW-DF2, 0.49 (43%) in r²SCAN+rVV10, 0.33 (29%) in optB88-vdW and 0.29 (25%) in RPBE. In rev-vdW-DF2, all of them were too strong. RPBE's error is mostly that of NH₃ and two alkanes, which it binds too weakly or not at all. In rev-vdW-DF2, 7 differences between them of over 0.2 eV (0.61 on average) were 25% off, and 100% had the right sign. So rev-vdW-DF2 missed our pass mark (0.2 eV and 25%, with differences under 50% off and 85% right in sign). Trends between faces are barely tested. No measured case had a halogen, a precursor or a large ligand, or was on Mo or a compound.", "In all 26 whole reactions that were checked against tabulated enthalpies (of metal halides, carbonyls and RuO₄), all four methods put the way from the gaseous precursor to the film too far uphill, by a mean 1.6 to 1.9 eV a molecule (47% to 57% of the mean size). Their spread doesn't show this error, and how it's shared among the steps is unknown.", "A random 75 early fragments were searched again, about three times as hard and from another seed. In rev-vdW-DF2 that found a state over 0.1 eV lower (3% of a mean formation energy) in 6 of them, by at most 0.8 eV. The larger ones among them had had about 50 to 65 starts on PET-MAD, where later ones have 112."], "adsorption_energy_eV": {"reaction": "RuCl4(g) → RuCl4*", "rev-vdW-DF2": -4.35, "r²SCAN+rVV10": -4.6, "optB88-vdW": -4.27, "RPBE": -2.34, "range": "2.26 eV, 58% of their mean size (0.33 eV without RPBE)", "signs": "agree"}, "formation_energy_eV": {"reaction": "Ru(solid) + 4 HCl(g) → RuCl4* + 2 H2(g)", "rev-vdW-DF2": -2.43, "r²SCAN+rVV10": -2.75, "optB88-vdW": -2.63, "RPBE": -0.61, "range": "2.14 eV, 102% of their mean size (0.32 eV without RPBE)", "signs": "agree"}, "desorption": {"about": "Whole, by detailed balance with an ideal gas, assuming that every collision sticks with no barrier, on 15 sites a nm². It may react sooner. The adsorbate's atoms vibrate harmonically on a rigid slab, with imaginary modes and those under 50 cm⁻¹ raised to that, which understates the entropy of what is loosely bound.", "°C": [200, 300, 400], "rev-vdW-DF2_zero_point_change_on_adsorbing_eV": 0.04, "free_energy_of_adsorption_at_10_Pa_eV": {"rev-vdW-DF2": [-2.91, -2.62, -2.34], "r²SCAN+rVV10": [-3.16, -2.87, -2.59], "optB88-vdW": [-2.82, -2.54, -2.25], "RPBE": [-0.9, -0.61, -0.33]}, "log10_rate_constant_per_s": {"rev-vdW-DF2": [-27.2, -19.4, -13.8], "r²SCAN+rVV10": [-29.9, -21.6, -15.8], "optB88-vdW": [-26.4, -18.6, -13.2], "RPBE": [-5.8, -1.7, 1.2], "range": [24.1, 19.9, 17.0], "range_without_RPBE": [3.5, 3.0, 2.6]}}, "in_rev-vdW-DF2": {"bonded": "Ru to 2 Ru and 1 Si; Cl to 1 Ru (×4)", "bonds_to_the_slab_Å": {"Ru1–Si(s)": [2.29], "Ru1–Ru(s)": [2.99, 2.99], "Cl2–Ru(s)": [2.55], "Cl3–Ru(s)": [2.44], "Cl4–Ru(s)": [2.55], "Cl5–Ru(s)": [2.44]}, "own_bonds_Å": {"Ru1–Cl2": 2.39, "Ru1–Cl3": 2.35, "Ru1–Cl4": 2.39, "Ru1–Cl5": 2.35}, "bader_charge_e": -1.38, "bader_charges_e": {"Ru1": 0.37, "Cl2": -0.45, "Cl3": -0.43, "Cl4": -0.45, "Cl5": -0.43}, "work_function_eV": {"clean": 5.14, "with_it": 5.47}, "d_band_centre_of_the_bonded_atoms_when_clean_eV": -1.33, "largest_move_of_a_slab_atom_Å": 0.16, "wavenumbers_cm-1": "53 55 64 127 135 161 178 179 182 208 216 251 267 297 302", "poses_and_their_eV_above_it_on_the_structures_mesh": [["Ru to 2 Ru and 1 Si; Cl to 1 Ru (×4)", 0.0], ["Ru to 2 Ru and 2 Si; Cl to 1 Ru (×2); Cl to 1 Ru and 1 Si (×2)", 0.27]], "structure_Å": "Ru1 0.00 0.00 2.06; Cl2 0.48 -2.33 2.29; Cl3 -0.42 2.28 2.42; Cl4 2.35 0.33 2.28; Cl5 -2.29 -0.37 2.42; Si(s) 0.49 -0.35 -0.15; Ru(s) -0.42 2.11 -0.01; Ru(s) -2.13 -0.31 -0.01; Ru(s) 1.30 -2.75 -0.09; Ru(s) 3.03 -0.31 -0.09"}, "doubts": ["Some of these results are doubtful; see the notes after them."], "notes_on_the_results": {"doubts": ["Each method takes the free molecule at its own lowest spin, with 0 unpaired electrons in rev-vdW-DF2, but 4 in r²SCAN+rVV10. On the surface they all began from rev-vdW-DF2's spin, so one that favours another may bind it too weakly, by up to several tenths of an eV."]}, "run_times": ["a search for a fragment's poses with the learned potential PET-MAD (69 atoms): 687 s on 16 vCPUs (AMD EPYC).", "relaxations with a learned potential, and not DFT (69 atoms): 9 s on one shared H100.", "rev-vdW-DF2 relaxation of a slab, 4 runs (64 to 69 atoms): 22 to 285 s each on 16 vCPUs (AMD EPYC).", "rev-vdW-DF2 single point on a slab, with a search for lower electronic states, 3 runs (64 to 69 atoms): 13 to 490 s each on 16 vCPUs (AMD EPYC).", "r²SCAN+rVV10 single point on a slab, with a search for lower electronic states, 2 runs (64 to 69 atoms): 57 to 172 s each on 16 vCPUs (AMD EPYC, Intel Xeon).", "optB88-vdW single point on a slab, with a search for lower electronic states, 2 runs (64 to 69 atoms): 25 to 45 s each on 16 vCPUs (AMD EPYC).", "RPBE single point on a slab, with a search for lower electronic states, 2 runs (64 to 69 atoms): 15 to 31 s each on 16 vCPUs (AMD EPYC).", "rev-vdW-DF2 force constants of an adsorbate by finite differences in the DFT code (69 atoms): 582 s on 16 vCPUs (AMD EPYC)."]}